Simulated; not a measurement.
{"formula": "Na2HfSi4O11", "space_group": "C2/c", "property": "spin–orbit splittings at the band edges", "method": {"name": "r²SCAN with spin–orbit coupling", "program": "dft", "known_error": "In our tests on 11 semiconductors with no atom heavier than tellurium, r²SCAN's split-off energies were typically 5% under the measured ones (in Carrier and Wei, arXiv:cond-mat/0403409), while its gaps are usually too narrow, and its spin splittings have had only one test against measurement (Sakano et al., arXiv:1205.3005)."}, "notes": ["The bands, and so the gap, were made self-consistent with spin–orbit coupling, with no atom moved.", "The crystal has an inversion, which with time reversal keeps every level twofold, so no band's spins are split.", "Coordinates of k are in the reciprocal axes of the conventional cell.", "The remaining notes are on the crystal's structure and ground state.", "The gap in r²SCAN is typically 20 to 30% too narrow, by our tests."], "values": {"r²SCAN_gap_without_the_coupling_eV": 5.33, "r²SCAN_gap_with_the_coupling_eV": 5.33, "valence_top_at": "zone-boundary point k = (1, 0, 0)", "conduction_bottom_at": "Γ", "valence_spin_splitting_meV": 0, "valence_spin_splitting_coefficient_α_eV_Å": 0, "conduction_spin_splitting_meV": 0, "conduction_spin_splitting_coefficient_α_eV_Å": 0}, "structure": {"cell": {"a": 11.028, "b": 10.086, "c": 8.575, "beta": 100.38}, "sites": [["Na", "4e", 0, 0.5761, 0.25], ["Na", "4e", 0, 0.8949, 0.25], ["Hf", "4c", 0.25, 0.25, 0], ["Si", "8f", 0.0497, 0.2826, 0.4275], ["Si", "8f", 0.236, 0.0705, 0.3592], ["O", "4e", 0, 0.3407, 0.25], ["O", "8f", 0.0566, 0.2677, 0.9687], ["O", "8f", 0.1152, 0.1401, 0.4142], ["O", "8f", 0.1427, 0.3984, 0.5058], ["O", "8f", 0.212, 0.0859, 0.8525], ["O", "8f", 0.2392, 0.3674, 0.8038]], "relaxed_in": "r²SCAN", "starting_structure": "a guess, made by putting other elements into another crystal's structure, and relaxing or resizing it with learned potentials"}, "ground_state": {"method": "r²SCAN", "program": "dft", "energy_above_hull_meV_per_atom": 0, "magnetic_order": "none"}, "notes_on_the_results": {"notes": ["Without the coupling, neither edge is a threefold level that lies clear of the other bands, so no split-off energy is given."]}, "run_times": {"this_property": ["r²SCAN+SOC single point with band energies (36 atoms, 24 k-points, with a search for the band edges over many further k-points): 17 s on 16 vCPUs (AMD EPYC)."]}}